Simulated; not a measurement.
{"formula": "RbCeMgCl6", "space_group": "P-31c", "property": "refractive index and optical absorption", "method": {"name": "r²SCAN+U by independent particles, moved to HSE06's gap, without excitons, local fields, phonons or spin–orbit coupling", "program": "dft", "known_error": "We have no test on magnets, and in our tests on 54 other crystals with direct gaps over 1.2 eV, it missed the refractive index measured below the gap by 3% on average."}, "notes": ["Spin–orbit coupling, which is left out, splits a partly filled f shell, and may change the gap and this spectrum markedly.", "The onsets share the error of HSE06's gap. We have no test on such magnets, and in our tests on 44 magnetic insulators of 3d metals HSE06 missed the measured gap by 0.7 eV on average.", "The remaining notes are on the crystal's structure and ground state.", "In our tests on UO₂, CeO₂ and CeF₃, the gap in r²SCAN+U was about 1 to 3 eV too narrow (against the measured gaps in Chen and Kaltsoyannis, J. Phys. Chem. C 126, 11426, 2022; Lukens et al., Chemical Science, 2023; and Itoh et al., Journal of Luminescence, 2009).", "r²SCAN+U can choose the wrong magnetic order, or give one to a crystal that really has none."], "caution": "Some of these results are doubtful; see the notes after them.", "structure": {"cell": {"a": 6.932, "c": 14.223}, "sites": [["Rb", "2b", 0, 0, 0], ["Ce", "2c", "1/3", "2/3", 0.25], ["Mg", "2d", "2/3", "1/3", 0.25], ["Cl", "12i", 0.0272, 0.3836, 0.6461]], "relaxed_in": "r²SCAN+U (U = 1 eV on Ce)", "starting_structure": "a calculated one from the Alexandria database"}, "values": {"refractive_index_at_long_wavelengths": 1.55, "electronic_permittivity": 2.39, "refractive_index_at_589_nm": 1.56, "refractive_index_at_589_nm_by_polarisation": {"across c": 1.57, "along c": 1.54}, "birefringence_at_long_wavelengths": 0.022, "birefringence_at_589_nm": 0.023, "abbe_number": 62, "onset_of_direct_absorption_at_1_per_μm_eV": 6.29, "onset_above_band_gap_eV": 1.44, "onset_of_direct_absorption_at_10_per_μm_eV": 7.9, "direct_absorption_at_589_nm_per_μm": 0, "efficiency_of_an_ideal_solar_cell_0.5_μm_thick_by_direct_absorption_percent": 0.0}, "ground_state": {"method": "r²SCAN+U", "program": "dft", "energy_above_hull_meV_per_atom": 36, "magnetic_order": "ferromagnetic", "kind_of_order_is_decided_in_this_method": false}, "notes_on_the_results": {"notes": ["Every transition is moved up by 2.69 eV, which makes the least direct gap 4.85 eV, as in HSE06. That is also its band gap.", "The transition across r²SCAN+U's least direct gap, at M, is forbidden or nearly so: its Kane energy 2|p|²/m is under 0.01 eV. No transition at that point up to 3.0 eV higher has a mean Kane energy of 1 eV.", "Direct absorption that is under 1 per μm, but can still matter in a thick piece, begins at the least direct gap of 4.85 eV.", "The polarisations' onsets lie close together: their spread, from where one reaches 1 per μm to where all do, is 0.01 eV.", "Up to 12 eV, the mean ε₂, smoothed by 0.1 eV, has peaks of 0.16 at 6.6 eV, 2.3 at 9.2 eV and 4.1 at 11.1 eV.", "The shift exceeds the gap that it corrects, so the strength of the absorption near the edge is uncertain. Where that absorption is strong, the index is uncertain too, even at long wavelengths. In a magnet one shift for all transitions is crude, and those within an ion's own shell, which colour many such crystals, are missing. r²SCAN+U misplaces the f levels of Ce, so the transitions from or to them are unreliable.", "The remaining notes are on the crystal's structure and ground state.", "The magnetic order is undecided, since the lowest states are too close to rank with confidence."]}, "run_times": {"this_property": ["HSE06 single point with band energies (18 atoms, 18 k-points, bands at 3 k-points, spin-polarised): 4.0 min on 16 vCPUs (Intel Xeon).", "r²SCAN+U single point with independent-particle optics, 2 runs (18 atoms, 75 k-points, spin-polarised): 78 s (1 k-point for the optics, 60 empty bands) and 9.3 min (126 empty bands, k·p interpolation between the k-points) on 16 vCPUs (Intel Xeon).", "Together these used 3.9 vCPU-hours."]}}